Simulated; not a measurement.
{"series": "A molecule breaks one of a surface atom's bonds (the proton's relay: none; the surface: Ge(110), with one F on each top Ge atom; the site: 1; the bond: to *Ge (a back bond); the atom's end groups: F₃; the atom's bonds to the solid: 1; the earlier steps: 2 × F₂)", "what_changes": "the etchant", "about": "These values are gathered from the members' own records, and the series may have further members that aren't given here. A pair of members is compared in the methods that have both. The methods disagree on it if two put it in opposite orders, each by more than any stated margin, and it's otherwise too close to tell if one is within that margin. Signs are counted likewise. A percentage is null where the mean size is within the margin. Agreement between methods doesn't show that they're right.", "quantities": [{"quantity": "the barrier from the lowest earlier minimum on the surface to the saddle, in eV", "methods_and_checks": [{"for": ["HCl", "HF"], "about": "Plane-wave PAW DFT on slabs in VASP 6.6.1, with no zero-point terms. A learned potential proposed the structures, r²SCAN+rVV10 converged them, and any other method is a single point on those. Where 17 saddles from the same search were set against experiments, mostly for small molecules on silicon and metals, r²SCAN+rVV10's energy from the gas was off by 0.38 eV on average (70% of their mean size), and too low in 16. Against seven measured activation energies of eliminations from silanes, halodisilanes and germanes in the gas, r²SCAN+rVV10 with zero-point terms was off by 0.18 eV on average (8%), and missed our mark on the changes between like reactions (0.28 eV off, or about 100% of their mean size). On those molecules ωB97M-V (7%) and CCSD(T) (5%) met our marks. The highest step of one atom's removal didn't predict the measured activation energies of eight whole etches of Si and SiO₂, and missed our mark. Three of those, all by halogens or their atoms, had a stage for which no path to a stable product was found, and the other five were off by 0.8 eV on average (about 80%). These checks, and any counts of repeated searches, are from calculations in our DFT code, another code. The quickest 26 of 28 steps that were searched afresh in both codes had the same sort of outcome, though in one a search found only a part of the path. Their r²SCAN+rVV10 barriers and other energies differed by a mean 0.018 eV (under 2%), and by at most 0.05 eV but for two reaction energies (0.13 and 0.28 eV), whose searches probably found different products. The other 2 weren't compared. RPBE has no dispersion term, so can put a state that dispersion binds, as it does a large adsorbed molecule, far too high. The methods' agreement is therefore also counted without it."}, {"for": ["H₂O"], "about": "Plane-wave PAW DFT on slabs in VASP 6.6.1, with no zero-point terms. A learned potential proposed the structures, r²SCAN+rVV10 converged them, and any other method is a single point on those. Where 17 saddles from the same search were set against experiments, mostly for small molecules on silicon and metals, r²SCAN+rVV10's energy from the gas was off by 0.38 eV on average (70% of their mean size), and too low in 16. Against seven measured activation energies of eliminations from silanes, halodisilanes and germanes in the gas, r²SCAN+rVV10 with zero-point terms was off by 0.18 eV on average (8%), and missed our mark on the changes between like reactions (0.28 eV off, or about 100% of their mean size). On those molecules ωB97M-V (7%) and CCSD(T) (5%) met our marks. The highest step of one atom's removal didn't predict the measured activation energies of eight whole etches of Si and SiO₂, and missed our mark. Three of those, all by halogens or their atoms, had a stage for which no path to a stable product was found, and the other five were off by 0.8 eV on average (about 80%). These checks, and any counts of repeated searches, are from calculations in our DFT code, another code. The quickest 26 of 28 steps that were searched afresh in both codes had the same sort of outcome, though in one a search found only a part of the path. Their r²SCAN+rVV10 barriers and other energies differed by a mean 0.018 eV (under 2%), and by at most 0.05 eV but for two reaction energies (0.13 and 0.28 eV), whose searches probably found different products. The other 2 weren't compared. RPBE has no dispersion term, so can put a state that dispersion binds, as it does a large adsorbed molecule, far too high. The methods' agreement is therefore also counted without it. A value “on a cluster” is a hybrid's on the slab, corrected to the named method on a cluster that is cut from it, and so isn't independent of that hybrid's."}], "members": [{"member": "HCl", "note": "No path was found. Earlier steps left its group in a pit, and the value includes the relief of any strain there."}, {"member": "HF", "note": "Its own record lists a doubt. Earlier steps left its group in a pit, and the value includes the relief of any strain there. A proton is held on the way by the surface's own F, so the surface helps this path as a base or a relay would. The acid gives its proton to the F on a neighbouring Ge as the bond parts, and the HF so formed delivers it at the highest saddle, once the GeF₄ is whole. DFT also converged a lower saddle on the way (+0.58 eV in r²SCAN+rVV10), which leads to another reaction: the GeF₄ forms with a neighbour's F instead, and the acid stays whole. ", "r²SCAN+rVV10": 1.16, "HSE06-D3(BJ)": 1.06, "rev-vdW-DF2": 0.73, "RPBE": 0.76}, {"member": "H₂O", "note": "Its own record lists a doubt. Its path starts after some of the surface's atoms have changed their bonds, whose barrier wasn't calculated. Earlier steps left its group in a pit, and the value includes the relief of any strain there.", "r²SCAN+rVV10": 0.97, "HSE06-D3(BJ)": 1.0, "rev-vdW-DF2": 0.83, "RPBE": 0.47, "ωB97M-V on a cluster": 1.06}], "agreement": {"margin": 0.03, "all methods but RPBE and ωB97M-V on a cluster": {"on_each_member's_sign": {"agree": 2, "disagree": 0}, "on_each_pair's_order": {"agree": 0, "disagree": 1}}, "all methods": {"on_each_member's_sign": {"agree": 2, "disagree": 0}, "on_each_pair's_order": {"agree": 0, "disagree": 1}}, "HSE06-D3(BJ) against r²SCAN+rVV10": {"on_each_member's_sign": {"agree": 2, "disagree": 0}, "on_each_pair's_order": {"agree": 1, "disagree": 0}, "mean_difference": -0.035, "mean_absolute_difference_as_percent_of_the_mean_size": 6.1, "mean_absolute_difference_in_changes_between_members_as_percent_of_their_mean_size": 68.4}, "rev-vdW-DF2 against r²SCAN+rVV10": {"on_each_member's_sign": {"agree": 2, "disagree": 0}, "on_each_pair's_order": {"agree": 0, "disagree": 1}, "mean_difference": -0.285, "mean_absolute_difference_as_percent_of_the_mean_size": 26.8, "mean_absolute_difference_in_changes_between_members_as_percent_of_their_mean_size": 152.6}, "RPBE against r²SCAN+rVV10": {"on_each_member's_sign": {"agree": 2, "disagree": 0}, "on_each_pair's_order": {"agree": 1, "disagree": 0}, "mean_difference": -0.45, "mean_absolute_difference_as_percent_of_the_mean_size": 42.3, "mean_absolute_difference_in_changes_between_members_as_percent_of_their_mean_size": 52.6}}}, {"quantity": "the largest rise on the whole way from the reactants to the products, any desorption included, in eV", "methods_and_checks": [{"for": ["HCl", "HF"], "about": "Plane-wave PAW DFT on slabs in VASP 6.6.1, with no zero-point terms. A learned potential proposed the structures, r²SCAN+rVV10 converged them, and any other method is a single point on those. Where 17 saddles from the same search were set against experiments, mostly for small molecules on silicon and metals, r²SCAN+rVV10's energy from the gas was off by 0.38 eV on average (70% of their mean size), and too low in 16. Against seven measured activation energies of eliminations from silanes, halodisilanes and germanes in the gas, r²SCAN+rVV10 with zero-point terms was off by 0.18 eV on average (8%), and missed our mark on the changes between like reactions (0.28 eV off, or about 100% of their mean size). On those molecules ωB97M-V (7%) and CCSD(T) (5%) met our marks. The highest step of one atom's removal didn't predict the measured activation energies of eight whole etches of Si and SiO₂, and missed our mark. Three of those, all by halogens or their atoms, had a stage for which no path to a stable product was found, and the other five were off by 0.8 eV on average (about 80%). These checks, and any counts of repeated searches, are from calculations in our DFT code, another code. The quickest 26 of 28 steps that were searched afresh in both codes had the same sort of outcome, though in one a search found only a part of the path. Their r²SCAN+rVV10 barriers and other energies differed by a mean 0.018 eV (under 2%), and by at most 0.05 eV but for two reaction energies (0.13 and 0.28 eV), whose searches probably found different products. The other 2 weren't compared. RPBE has no dispersion term, so can put a state that dispersion binds, as it does a large adsorbed molecule, far too high. The methods' agreement is therefore also counted without it."}, {"for": ["H₂O"], "about": "Plane-wave PAW DFT on slabs in VASP 6.6.1, with no zero-point terms. A learned potential proposed the structures, r²SCAN+rVV10 converged them, and any other method is a single point on those. Where 17 saddles from the same search were set against experiments, mostly for small molecules on silicon and metals, r²SCAN+rVV10's energy from the gas was off by 0.38 eV on average (70% of their mean size), and too low in 16. Against seven measured activation energies of eliminations from silanes, halodisilanes and germanes in the gas, r²SCAN+rVV10 with zero-point terms was off by 0.18 eV on average (8%), and missed our mark on the changes between like reactions (0.28 eV off, or about 100% of their mean size). On those molecules ωB97M-V (7%) and CCSD(T) (5%) met our marks. The highest step of one atom's removal didn't predict the measured activation energies of eight whole etches of Si and SiO₂, and missed our mark. Three of those, all by halogens or their atoms, had a stage for which no path to a stable product was found, and the other five were off by 0.8 eV on average (about 80%). These checks, and any counts of repeated searches, are from calculations in our DFT code, another code. The quickest 26 of 28 steps that were searched afresh in both codes had the same sort of outcome, though in one a search found only a part of the path. Their r²SCAN+rVV10 barriers and other energies differed by a mean 0.018 eV (under 2%), and by at most 0.05 eV but for two reaction energies (0.13 and 0.28 eV), whose searches probably found different products. The other 2 weren't compared. RPBE has no dispersion term, so can put a state that dispersion binds, as it does a large adsorbed molecule, far too high. The methods' agreement is therefore also counted without it. A value “on a cluster” is a hybrid's on the slab, corrected to the named method on a cluster that is cut from it, and so isn't independent of that hybrid's."}], "members": [{"member": "HCl", "note": "No path was found. Earlier steps left its group in a pit, and the value includes the relief of any strain there."}, {"member": "HF", "note": "Its own record lists a doubt. Earlier steps left its group in a pit, and the value includes the relief of any strain there. A proton is held on the way by the surface's own F, so the surface helps this path as a base or a relay would. The acid gives its proton to the F on a neighbouring Ge as the bond parts, and the HF so formed delivers it at the highest saddle, once the GeF₄ is whole. DFT also converged a lower saddle on the way (+0.58 eV in r²SCAN+rVV10), which leads to another reaction: the GeF₄ forms with a neighbour's F instead, and the acid stays whole. ", "r²SCAN+rVV10": 1.16, "HSE06-D3(BJ)": 1.06, "rev-vdW-DF2": 0.73, "RPBE": 0.78}, {"member": "H₂O", "note": "Its own record lists a doubt. Its path starts after some of the surface's atoms have changed their bonds, whose barrier wasn't calculated. Earlier steps left its group in a pit, and the value includes the relief of any strain there.", "r²SCAN+rVV10": 0.97, "HSE06-D3(BJ)": 1.0, "rev-vdW-DF2": 0.83, "RPBE": 0.52, "ωB97M-V on a cluster": 1.06}], "agreement": {"margin": 0.03, "all methods but RPBE and ωB97M-V on a cluster": {"on_each_member's_sign": {"agree": 2, "disagree": 0}, "on_each_pair's_order": {"agree": 0, "disagree": 1}}, "all methods": {"on_each_member's_sign": {"agree": 2, "disagree": 0}, "on_each_pair's_order": {"agree": 0, "disagree": 1}}, "HSE06-D3(BJ) against r²SCAN+rVV10": {"on_each_member's_sign": {"agree": 2, "disagree": 0}, "on_each_pair's_order": {"agree": 1, "disagree": 0}, "mean_difference": -0.035, "mean_absolute_difference_as_percent_of_the_mean_size": 6.1, "mean_absolute_difference_in_changes_between_members_as_percent_of_their_mean_size": 68.4}, "rev-vdW-DF2 against r²SCAN+rVV10": {"on_each_member's_sign": {"agree": 2, "disagree": 0}, "on_each_pair's_order": {"agree": 0, "disagree": 1}, "mean_difference": -0.285, "mean_absolute_difference_as_percent_of_the_mean_size": 26.8, "mean_absolute_difference_in_changes_between_members_as_percent_of_their_mean_size": 152.6}, "RPBE against r²SCAN+rVV10": {"on_each_member's_sign": {"agree": 2, "disagree": 0}, "on_each_pair's_order": {"agree": 1, "disagree": 0}, "mean_difference": -0.415, "mean_absolute_difference_as_percent_of_the_mean_size": 39.0, "mean_absolute_difference_in_changes_between_members_as_percent_of_their_mean_size": 36.8}}}, {"quantity": "the saddle's energy from the gas, in eV", "methods_and_checks": [{"for": ["HCl", "HF"], "about": "Plane-wave PAW DFT on slabs in VASP 6.6.1, with no zero-point terms. A learned potential proposed the structures, r²SCAN+rVV10 converged them, and any other method is a single point on those. Where 17 saddles from the same search were set against experiments, mostly for small molecules on silicon and metals, r²SCAN+rVV10's energy from the gas was off by 0.38 eV on average (70% of their mean size), and too low in 16. Against seven measured activation energies of eliminations from silanes, halodisilanes and germanes in the gas, r²SCAN+rVV10 with zero-point terms was off by 0.18 eV on average (8%), and missed our mark on the changes between like reactions (0.28 eV off, or about 100% of their mean size). On those molecules ωB97M-V (7%) and CCSD(T) (5%) met our marks. The highest step of one atom's removal didn't predict the measured activation energies of eight whole etches of Si and SiO₂, and missed our mark. Three of those, all by halogens or their atoms, had a stage for which no path to a stable product was found, and the other five were off by 0.8 eV on average (about 80%). These checks, and any counts of repeated searches, are from calculations in our DFT code, another code. The quickest 26 of 28 steps that were searched afresh in both codes had the same sort of outcome, though in one a search found only a part of the path. Their r²SCAN+rVV10 barriers and other energies differed by a mean 0.018 eV (under 2%), and by at most 0.05 eV but for two reaction energies (0.13 and 0.28 eV), whose searches probably found different products. The other 2 weren't compared. RPBE has no dispersion term, so can put a state that dispersion binds, as it does a large adsorbed molecule, far too high. The methods' agreement is therefore also counted without it."}, {"for": ["H₂O"], "about": "Plane-wave PAW DFT on slabs in VASP 6.6.1, with no zero-point terms. A learned potential proposed the structures, r²SCAN+rVV10 converged them, and any other method is a single point on those. Where 17 saddles from the same search were set against experiments, mostly for small molecules on silicon and metals, r²SCAN+rVV10's energy from the gas was off by 0.38 eV on average (70% of their mean size), and too low in 16. Against seven measured activation energies of eliminations from silanes, halodisilanes and germanes in the gas, r²SCAN+rVV10 with zero-point terms was off by 0.18 eV on average (8%), and missed our mark on the changes between like reactions (0.28 eV off, or about 100% of their mean size). On those molecules ωB97M-V (7%) and CCSD(T) (5%) met our marks. The highest step of one atom's removal didn't predict the measured activation energies of eight whole etches of Si and SiO₂, and missed our mark. Three of those, all by halogens or their atoms, had a stage for which no path to a stable product was found, and the other five were off by 0.8 eV on average (about 80%). These checks, and any counts of repeated searches, are from calculations in our DFT code, another code. The quickest 26 of 28 steps that were searched afresh in both codes had the same sort of outcome, though in one a search found only a part of the path. Their r²SCAN+rVV10 barriers and other energies differed by a mean 0.018 eV (under 2%), and by at most 0.05 eV but for two reaction energies (0.13 and 0.28 eV), whose searches probably found different products. The other 2 weren't compared. RPBE has no dispersion term, so can put a state that dispersion binds, as it does a large adsorbed molecule, far too high. The methods' agreement is therefore also counted without it. A value “on a cluster” is a hybrid's on the slab, corrected to the named method on a cluster that is cut from it, and so isn't independent of that hybrid's."}], "members": [{"member": "HCl", "note": "No path was found. Earlier steps left its group in a pit, and the value includes the relief of any strain there."}, {"member": "HF", "note": "Its own record lists a doubt. Earlier steps left its group in a pit, and the value includes the relief of any strain there. A proton is held on the way by the surface's own F, so the surface helps this path as a base or a relay would. The acid gives its proton to the F on a neighbouring Ge as the bond parts, and the HF so formed delivers it at the highest saddle, once the GeF₄ is whole. DFT also converged a lower saddle on the way (+0.58 eV in r²SCAN+rVV10), which leads to another reaction: the GeF₄ forms with a neighbour's F instead, and the acid stays whole. ", "r²SCAN+rVV10": 0.89, "HSE06-D3(BJ)": 0.88, "rev-vdW-DF2": 0.53, "RPBE": 0.78}, {"member": "H₂O", "note": "Its own record lists a doubt. Its path starts after some of the surface's atoms have changed their bonds, whose barrier wasn't calculated. Earlier steps left its group in a pit, and the value includes the relief of any strain there.", "r²SCAN+rVV10": 0.16, "HSE06-D3(BJ)": 0.39, "rev-vdW-DF2": 0.19, "RPBE": 0.52, "ωB97M-V on a cluster": 0.39}], "agreement": {"margin": 0.03, "all methods but RPBE and ωB97M-V on a cluster": {"on_each_member's_sign": {"agree": 2, "disagree": 0}, "on_each_pair's_order": {"agree": 1, "disagree": 0}}, "all methods": {"on_each_member's_sign": {"agree": 2, "disagree": 0}, "on_each_pair's_order": {"agree": 1, "disagree": 0}}, "HSE06-D3(BJ) against r²SCAN+rVV10": {"on_each_member's_sign": {"agree": 2, "disagree": 0}, "on_each_pair's_order": {"agree": 1, "disagree": 0}, "mean_difference": 0.11, "mean_absolute_difference_as_percent_of_the_mean_size": 22.9, "mean_absolute_difference_in_changes_between_members_as_percent_of_their_mean_size": 32.9}, "rev-vdW-DF2 against r²SCAN+rVV10": {"on_each_member's_sign": {"agree": 2, "disagree": 0}, "on_each_pair's_order": {"agree": 1, "disagree": 0}, "mean_difference": -0.165, "mean_absolute_difference_as_percent_of_the_mean_size": 37.1, "mean_absolute_difference_in_changes_between_members_as_percent_of_their_mean_size": 53.4}, "RPBE against r²SCAN+rVV10": {"on_each_member's_sign": {"agree": 2, "disagree": 0}, "on_each_pair's_order": {"agree": 1, "disagree": 0}, "mean_difference": 0.125, "mean_absolute_difference_as_percent_of_the_mean_size": 44.8, "mean_absolute_difference_in_changes_between_members_as_percent_of_their_mean_size": 64.4}}}, {"quantity": "the adsorption energy, in eV", "methods_and_checks": [{"for": ["HCl", "HF"], "about": "Plane-wave PAW DFT on slabs in VASP 6.6.1, with no zero-point terms. A learned potential proposed the structures, r²SCAN+rVV10 converged them, and any other method is a single point on those. Where 17 saddles from the same search were set against experiments, mostly for small molecules on silicon and metals, r²SCAN+rVV10's energy from the gas was off by 0.38 eV on average (70% of their mean size), and too low in 16. Against seven measured activation energies of eliminations from silanes, halodisilanes and germanes in the gas, r²SCAN+rVV10 with zero-point terms was off by 0.18 eV on average (8%), and missed our mark on the changes between like reactions (0.28 eV off, or about 100% of their mean size). On those molecules ωB97M-V (7%) and CCSD(T) (5%) met our marks. The highest step of one atom's removal didn't predict the measured activation energies of eight whole etches of Si and SiO₂, and missed our mark. Three of those, all by halogens or their atoms, had a stage for which no path to a stable product was found, and the other five were off by 0.8 eV on average (about 80%). These checks, and any counts of repeated searches, are from calculations in our DFT code, another code. The quickest 26 of 28 steps that were searched afresh in both codes had the same sort of outcome, though in one a search found only a part of the path. Their r²SCAN+rVV10 barriers and other energies differed by a mean 0.018 eV (under 2%), and by at most 0.05 eV but for two reaction energies (0.13 and 0.28 eV), whose searches probably found different products. The other 2 weren't compared. RPBE has no dispersion term, so can put a state that dispersion binds, as it does a large adsorbed molecule, far too high. The methods' agreement is therefore also counted without it."}, {"for": ["H₂O"], "about": "Plane-wave PAW DFT on slabs in VASP 6.6.1, with no zero-point terms. A learned potential proposed the structures, r²SCAN+rVV10 converged them, and any other method is a single point on those. Where 17 saddles from the same search were set against experiments, mostly for small molecules on silicon and metals, r²SCAN+rVV10's energy from the gas was off by 0.38 eV on average (70% of their mean size), and too low in 16. Against seven measured activation energies of eliminations from silanes, halodisilanes and germanes in the gas, r²SCAN+rVV10 with zero-point terms was off by 0.18 eV on average (8%), and missed our mark on the changes between like reactions (0.28 eV off, or about 100% of their mean size). On those molecules ωB97M-V (7%) and CCSD(T) (5%) met our marks. The highest step of one atom's removal didn't predict the measured activation energies of eight whole etches of Si and SiO₂, and missed our mark. Three of those, all by halogens or their atoms, had a stage for which no path to a stable product was found, and the other five were off by 0.8 eV on average (about 80%). These checks, and any counts of repeated searches, are from calculations in our DFT code, another code. The quickest 26 of 28 steps that were searched afresh in both codes had the same sort of outcome, though in one a search found only a part of the path. Their r²SCAN+rVV10 barriers and other energies differed by a mean 0.018 eV (under 2%), and by at most 0.05 eV but for two reaction energies (0.13 and 0.28 eV), whose searches probably found different products. The other 2 weren't compared. RPBE has no dispersion term, so can put a state that dispersion binds, as it does a large adsorbed molecule, far too high. The methods' agreement is therefore also counted without it. A value “on a cluster” is a hybrid's on the slab, corrected to the named method on a cluster that is cut from it, and so isn't independent of that hybrid's."}], "members": [{"member": "HCl", "note": "Earlier steps left its group in a pit, and the value includes the relief of any strain there.", "r²SCAN+rVV10": -0.4, "HSE06-D3(BJ)": -0.32, "rev-vdW-DF2": -0.35, "RPBE": 0.05}, {"member": "HF", "note": "Its own record lists a doubt. Earlier steps left its group in a pit, and the value includes the relief of any strain there.", "r²SCAN+rVV10": -0.26, "HSE06-D3(BJ)": -0.18, "rev-vdW-DF2": -0.2, "RPBE": 0.02}, {"member": "H₂O", "note": "Its own record lists a doubt. Its path starts after some of the surface's atoms have changed their bonds, whose barrier wasn't calculated. Earlier steps left its group in a pit, and the value includes the relief of any strain there.", "r²SCAN+rVV10": -0.81, "HSE06-D3(BJ)": -0.61, "rev-vdW-DF2": -0.64, "RPBE": 0.05, "ωB97M-V on a cluster": -0.67}], "agreement": {"margin": 0.03, "all methods but RPBE and ωB97M-V on a cluster": {"on_each_member's_sign": {"agree": 3, "disagree": 0}, "on_each_pair's_order": {"agree": 3, "disagree": 0}}, "all methods": {"on_each_member's_sign": {"agree": 0, "disagree": 2, "too_close_to_tell": 1}, "on_each_pair's_order": {"agree": 0, "disagree": 0, "too_close_to_tell": 3}}, "HSE06-D3(BJ) against r²SCAN+rVV10": {"on_each_member's_sign": {"agree": 3, "disagree": 0}, "on_each_pair's_order": {"agree": 3, "disagree": 0}, "mean_difference": 0.12, "mean_absolute_difference_as_percent_of_the_mean_size": 24.5, "mean_absolute_difference_in_changes_between_members_as_percent_of_their_mean_size": 21.8}, "rev-vdW-DF2 against r²SCAN+rVV10": {"on_each_member's_sign": {"agree": 3, "disagree": 0}, "on_each_pair's_order": {"agree": 3, "disagree": 0}, "mean_difference": 0.0933, "mean_absolute_difference_as_percent_of_the_mean_size": 19.0, "mean_absolute_difference_in_changes_between_members_as_percent_of_their_mean_size": 21.8}, "RPBE against r²SCAN+rVV10": {"on_each_member's_sign": {"agree": 0, "disagree": 2, "too_close_to_tell": 1}, "on_each_pair's_order": {"agree": 0, "disagree": 0, "too_close_to_tell": 3}, "mean_difference": 0.53, "mean_absolute_difference_as_percent_of_the_mean_size": 108.2, "mean_absolute_difference_in_changes_between_members_as_percent_of_their_mean_size": 105.5}}}, {"quantity": "the reaction energy, in eV", "methods_and_checks": [{"for": ["HCl", "HF"], "about": "Plane-wave PAW DFT on slabs in VASP 6.6.1, with no zero-point terms. A learned potential proposed the structures, r²SCAN+rVV10 converged them, and any other method is a single point on those. Where 17 saddles from the same search were set against experiments, mostly for small molecules on silicon and metals, r²SCAN+rVV10's energy from the gas was off by 0.38 eV on average (70% of their mean size), and too low in 16. Against seven measured activation energies of eliminations from silanes, halodisilanes and germanes in the gas, r²SCAN+rVV10 with zero-point terms was off by 0.18 eV on average (8%), and missed our mark on the changes between like reactions (0.28 eV off, or about 100% of their mean size). On those molecules ωB97M-V (7%) and CCSD(T) (5%) met our marks. The highest step of one atom's removal didn't predict the measured activation energies of eight whole etches of Si and SiO₂, and missed our mark. Three of those, all by halogens or their atoms, had a stage for which no path to a stable product was found, and the other five were off by 0.8 eV on average (about 80%). These checks, and any counts of repeated searches, are from calculations in our DFT code, another code. The quickest 26 of 28 steps that were searched afresh in both codes had the same sort of outcome, though in one a search found only a part of the path. Their r²SCAN+rVV10 barriers and other energies differed by a mean 0.018 eV (under 2%), and by at most 0.05 eV but for two reaction energies (0.13 and 0.28 eV), whose searches probably found different products. The other 2 weren't compared. RPBE has no dispersion term, so can put a state that dispersion binds, as it does a large adsorbed molecule, far too high. The methods' agreement is therefore also counted without it."}, {"for": ["H₂O"], "about": "Plane-wave PAW DFT on slabs in VASP 6.6.1, with no zero-point terms. A learned potential proposed the structures, r²SCAN+rVV10 converged them, and any other method is a single point on those. Where 17 saddles from the same search were set against experiments, mostly for small molecules on silicon and metals, r²SCAN+rVV10's energy from the gas was off by 0.38 eV on average (70% of their mean size), and too low in 16. Against seven measured activation energies of eliminations from silanes, halodisilanes and germanes in the gas, r²SCAN+rVV10 with zero-point terms was off by 0.18 eV on average (8%), and missed our mark on the changes between like reactions (0.28 eV off, or about 100% of their mean size). On those molecules ωB97M-V (7%) and CCSD(T) (5%) met our marks. The highest step of one atom's removal didn't predict the measured activation energies of eight whole etches of Si and SiO₂, and missed our mark. Three of those, all by halogens or their atoms, had a stage for which no path to a stable product was found, and the other five were off by 0.8 eV on average (about 80%). These checks, and any counts of repeated searches, are from calculations in our DFT code, another code. The quickest 26 of 28 steps that were searched afresh in both codes had the same sort of outcome, though in one a search found only a part of the path. Their r²SCAN+rVV10 barriers and other energies differed by a mean 0.018 eV (under 2%), and by at most 0.05 eV but for two reaction energies (0.13 and 0.28 eV), whose searches probably found different products. The other 2 weren't compared. RPBE has no dispersion term, so can put a state that dispersion binds, as it does a large adsorbed molecule, far too high. The methods' agreement is therefore also counted without it. A value “on a cluster” is a hybrid's on the slab, corrected to the named method on a cluster that is cut from it, and so isn't independent of that hybrid's."}], "members": [{"member": "HCl", "note": "Earlier steps left its group in a pit, and the value includes the relief of any strain there.", "r²SCAN+rVV10": -0.19, "HSE06-D3(BJ)": -0.46, "rev-vdW-DF2": -0.44, "RPBE": -1.64}, {"member": "HF", "note": "Its own record lists a doubt. Earlier steps left its group in a pit, and the value includes the relief of any strain there.", "r²SCAN+rVV10": -0.04, "HSE06-D3(BJ)": -0.26, "rev-vdW-DF2": -0.26, "RPBE": -1.47}, {"member": "H₂O", "note": "Its own record lists a doubt. Its path starts after some of the surface's atoms have changed their bonds, whose barrier wasn't calculated. Earlier steps left its group in a pit, and the value includes the relief of any strain there.", "r²SCAN+rVV10": 0.11, "HSE06-D3(BJ)": -0.14, "rev-vdW-DF2": -0.14, "RPBE": -1.32, "ωB97M-V on a cluster": -0.09}], "agreement": {"margin": 0.03, "all methods but RPBE and ωB97M-V on a cluster": {"on_each_member's_sign": {"agree": 2, "disagree": 1}, "on_each_pair's_order": {"agree": 3, "disagree": 0}}, "all methods": {"on_each_member's_sign": {"agree": 2, "disagree": 1}, "on_each_pair's_order": {"agree": 3, "disagree": 0}}, "HSE06-D3(BJ) against r²SCAN+rVV10": {"on_each_member's_sign": {"agree": 2, "disagree": 1}, "on_each_pair's_order": {"agree": 3, "disagree": 0}, "mean_difference": -0.247, "mean_absolute_difference_as_percent_of_the_mean_size": 217.6, "mean_absolute_difference_in_changes_between_members_as_percent_of_their_mean_size": 16.7}, "rev-vdW-DF2 against r²SCAN+rVV10": {"on_each_member's_sign": {"agree": 2, "disagree": 1}, "on_each_pair's_order": {"agree": 3, "disagree": 0}, "mean_difference": -0.24, "mean_absolute_difference_as_percent_of_the_mean_size": 211.8, "mean_absolute_difference_in_changes_between_members_as_percent_of_their_mean_size": 10.0}, "RPBE against r²SCAN+rVV10": {"on_each_member's_sign": {"agree": 2, "disagree": 1}, "on_each_pair's_order": {"agree": 3, "disagree": 0}, "mean_difference": -1.44, "mean_absolute_difference_as_percent_of_the_mean_size": 1267.6, "mean_absolute_difference_in_changes_between_members_as_percent_of_their_mean_size": 6.7}}}]}